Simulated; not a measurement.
{"formula": "Bi3AsS6", "space_group": "Cmc2_1", "property": "point defect", "of": {"defect": "Bi vacancy", "site_is_one_of": [["Bi", "4a", 0, 0.1069, 0], ["Bi", "8b", 0.192, 0.3888, 0.025]]}, "method": {"name": "r²SCAN+rVV10 supercell at one k-point, searched from several starting structures in PBEsol, corrected for its size, and set against HSE06's band edges", "program": "VASP 6.6.1, with our DFT code for the band edges and the permittivity, and pydefect 0.10.1 for the correction"}, "notes": ["Charges from +3 to −3 were calculated, in a supercell of 60 atoms whose images lie 11.1 Å apart. There, at one mean-value k-point, away from Γ, VASP relaxed 41 defect structures with PBEsol, and then, with r²SCAN+rVV10, the best at each charge that the defect held. A relaxation stops, often at its first step in the second functional, once it is predicted to gain under 4 meV more in the first or 8 meV in the second, and that gain is counted. One that runs out of steps may have up to 50 meV left. The size correction (after Kumagai and Oba) uses a static permittivity of 37 to 46 by axis.", "Only the nearest neighbours are listed, so longer bonds may be left out.", "The remaining notes are on the crystal's structure and ground state.", "Without spin–orbit coupling, the gap in r²SCAN+rVV10 of a compound of Pb, Bi or Po can be far wider than the real one, as it is in PbTe and Bi₂Te₃.", "With spin–orbit coupling a gap in r²SCAN+rVV10 is usually too narrow, so it needn't be nearer the real one than the gap without."], "caution": "Some of these results are doubtful; see the notes after them.", "structure": {"cell": {"a": 10.864, "b": 13.618, "c": 6.904}, "sites": [["Bi", "4a", 0, 0.1069, 0], ["Bi", "8b", 0.192, 0.3888, 0.025], ["As", "4a", 0, 0.3324, 0.5966], ["S", "4a", 0, 0.2688, 0.2079], ["S", "4a", 0, 0.4721, 0.8176], ["S", "8b", 0.1556, 0.2451, 0.7356], ["S", "8b", 0.169, 0.0266, 0.2393]], "relaxed_in": "r²SCAN+rVV10", "starting_structure": "a calculated one from the Alexandria database"}, "values": {"stable_charges": null, "transition_levels": null, "formation_energy_with_fermi_level_at_valence_band_top_eV": null, "formation_energy_with_fermi_level_in_mid_gap_eV": null}, "ground_state": {"method": "r²SCAN+rVV10", "program": "our DFT code", "energy_above_hull_meV_per_atom": 89, "magnetic_order": "none"}, "notes_on_the_results": {"notes": ["The perfect crystal gains by a distortion that a defect or a carrier set off in another calculation, so it is probably unstable at 0 K, and these numbers are for the undistorted form.", "The band edges are HSE06's, by our DFT code, 1.9 eV apart. Aligned by the mean electrostatic potential, HSE06's valence-band top lies 0.23 eV below r²SCAN+rVV10's, and its conduction-band bottom 0.15 eV above r²SCAN+rVV10's, whose gap is 1.57 eV with the supercell's settings. These values leave out spin–orbit coupling, which narrows the ground state's gap by 0.48 eV. Unless it is said below, a deep level stays put while those edges move, so its depth changes by that edge's shift.", "The defect's levels aren't settled, since at a charge of +3, +2, +1, 0, −1, −2 and −3 the whole cell rearranged. Started from the same rearrangement, the perfect supercell gains nothing that matters in PBEsol, so the rearrangement is the defect's own, and reaches too far for this cell.", "The study goes on without counting those runs of the defect, so none of the numbers below is settled. That leaves no calculated state at a charge of +3, +2 and 0, though one there may be stable. It may lie far lower, so any formation energy below may be far too high, and any charge beyond those that were calculated is a guess. As the Fermi level rises through the gap, the defect's charge goes from +1 to −1, then −3. (+1/−1) isn't settled: at a charge of 0, a state that holds its hole may be missing. Whatever that state's energy, the charges +1 and −1 cross 0.85 eV above the valence-band top and 1.09 eV below the conduction-band bottom, so the acceptor level is at least that deep. The charge of +1 may not be stable at all, since the state at a charge of 0 may lie lower. (−1/−3) lies 0.94 eV above the valence-band top and 1.01 eV below the conduction-band bottom. It takes more than one electron at once (negative U), and there the charge −2 lies 0.76 eV higher with its hole self-trapped (and its self-interaction taken out).", "At a charge of −3, its 7 nearest S (at first 2.63 to 3.15 Å away) move by up to 0.7 Å outwards and 0.5 Å inwards, and 4 atoms have between them formed 2 Bi–S bonds of 3.02 Å. At a charge of −1, one S atom nearby moves 1.0 Å towards the site, and then has 1 S at 2.05 Å and 1 As at 2.43 Å, while 2 other S atoms move 0.8 to 0.9 Å. At a charge of +1, one S atom nearby moves 2.6 Å, into the empty site, and then has 2 S at 2.06 Å, and 5 atoms have between them formed 2 S–S bonds of 2.06 Å and 1 As–S bond of 2.34 Å.", "Formation energy, not settled: 0.66 eV with the Fermi level in mid-gap (0.00 eV at the valence-band top and −2.26 eV at the conduction-band bottom), under the conditions of growth that favour the defect most, with a chemical potential, counted from the element at 0 K, of −1.13 eV for Bi, in equilibrium with elemental S and solid Bi₂S₃ from the Materials Project. Under the conditions that favour it least, it costs 0.31 eV more. Where the energy is below zero, the defect would form until it had moved the Fermi level. These energies put the crystal 89 meV per atom above its competing phases of other formulas, so it is taken as level with them, which narrows the chemical potentials' range or fixes them.", "At a charge of +3, +2, +1, 0, −1, −2 and −3 at least one starting structure didn't settle, or rearranged the whole cell, and is left out. It didn't settle on every site, so a lower one may have been missed. At the higher charges, the vacancy's holes can bond the anions around it in many ways. So further starting structures brought those anions together, or moved one towards the empty site. The most promising new structures, if any, were also relaxed in r²SCAN+rVV10, and count where it finds them clearly lower. A still lower one isn't ruled out.", "These further numbers aren't settled. States at a charge of +3, +2, +1, 0, −1, −2 and −3 aren't counted, since the whole cell rearranged. If they are counted, then by r²SCAN+rVV10's own states, at +3, +2, +1, 0, −1, −2 and −3, without the trapped one, the metastable (0/−1) lies 0.10 eV above the valence-band top, (+3/+1) lies 0.55 eV above the valence-band top, (+1/−3) lies 0.93 eV above the valence-band top, the uncounted state at a charge of +2 misses being stable by 0.25 eV, the uncounted state at a charge of 0 misses being stable by 0.98 eV, the uncounted state at a charge of −1 misses being stable by 0.16 eV and the uncounted state at a charge of −2 misses being stable by 0.64 eV. The formation energy in mid-gap is then 0.23 eV, under the conditions of growth that favour the defect most. The distortion that traps the hole costs 0.55 eV, so that its light would peak at 1.23 eV."], "on_the_method": {"known_error": "This sort of defect wasn't checked systematically, but donors' levels deeper than 0.1 eV were 0.4 eV from measured ones on average, and anion vacancies' 0.6 eV; formation energies were 0.5 eV off for Schottky and Frenkel pairs, nearly all in halides, and a like calculation of neutral oxygen vacancies was 0.8 eV off."}}, "run_times": {"this_property": ["Our DFT code, r²SCAN single point, 2 runs (20 atoms): 20 s (24 k-points) and 80 s (90 k-points) on 4 vCPUs (AMD EPYC).", "Our DFT code, r²SCAN single point with band energies, 3 runs (20 atoms, 24 k-points): from 19 s (bands at 35 k-points) to 24 s (bands at 41 k-points) on 16 vCPUs (AMD EPYC), summing to 62 s.", "Our DFT code, r²SCAN single point with band energies (20 atoms, 24 k-points, bands at 8 k-points): 25 s on 4 vCPUs (AMD EPYC).", "Our DFT code, HSE06 single point with band energies (20 atoms, 36 k-points, bands at 4 k-points): 2.8 min on 32 vCPUs (Intel Xeon).", "Our DFT code, r²SCAN single point with band energies (20 atoms, 54 k-points, bands at 4 k-points): 38 s on 4 vCPUs (Intel Xeon).", "Our DFT code, r²SCAN DFPT Γ-point phonons, permittivity and Born charges with their ground state (20 atoms, 36 k-points, further k-points of its own for the field's response): 2.1 min on 16 vCPUs (Intel Xeon).", "pydefect, finite-size charge corrections, 69 runs: 2 to 8 s each on 4 vCPUs, summing to 3.1 min.", "Its runs, timed or not, include those on the perfect crystal, and any on an element, but not those behind its hull of competing phases."]}}